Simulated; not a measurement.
{"material": "amorphous SiO₂/largely crystalline HfO₂ with an oxide layer of 50% In and 50% Nb, at 10.9×10¹⁴ cations/cm²", "family": "thinner and thicker dipole layers between amorphous silica and largely crystalline hafnia", "design": {"dopant": "Nb", "codopant": "In", "share": 50, "cations": 12}, "added_cations_1e14_per_cm2": {"In": 5.44, "Nb": 5.44}, "method": "Learned potentials made this structure. NEP89 quenched the two films, and PET-MAD relaxed them, and then, with every mass set to 25 u, melted the middle of the stack at 5000 K, held it at 3200 K for 4.5 ps, cooled it to 1400 K in 9 ps and then to 100 K, and relaxed it. r²SCAN at 500 eV (PAW, Γ point, dipole correction) then relaxed it for up to 12 steps, towards 0.12 eV/Å. Atoms tagged 0 stayed where the potentials put them, and those tagged 2 moved as one body. The undoped stacks' and crystalline oxides' values were calculated beforehand in the DFT code, with the same PAW files. A threshold shift is the vacuum step of a blank, which is the same stack with a layer of HfO₂, less this stack's. The blank's layer has as many cations as this one. What HSE06 adds to the blank is taken from a blank with eight. No cell was tested for whether bonds still join the silica to the hafnia.", "check_against_measurements": "At this dose the method failed its check. With La, Al and Y, mean shifts from the blank were 0.37 V off, where predicting no shift gives 0.29, though the three came out in the measured order. From the stack with no layer, which wasn't the check's zero, they were 0.20 V off. The measured values were interpolated or scaled from other doses, and the other elements and quantities are unchecked at this one. No measured shift was compared for In. No measured shift was compared for Nb.", "limits": "There is no silicon channel, gate metal or fixed charge, and the layer was put at the interface by hand. The potentials have no explicit long-range electrostatics. PET-MAD's energies favour large dipoles more than r²SCAN's do, so it probably exaggerates differences between layers. The slab's free faces can set its gap. The melt's height is fixed by an assumed volume for each oxide, which the added thickness mostly repeats.", "note": "This is one small glass. Its step scatters from glass to glass by 0.6 to 1.2 V, depending on the layer, so only the mean of many is a prediction. A state's shares are as the DFT code divides it among the atoms, and another division would give other shares.", "zero_of_the_shifts": "The blank only adds HfO₂ to HfO₂, which should shift nothing, yet its vacuum step lies 0.41 ± 0.05 V from that of the stack with no layer, for an unknown cause. So the zero of these shifts is unsure by about that much, and those from the blank were mostly more negative than the measured ones. This layer's mean shift is negative from the blank and positive from the stack with no layer, so the calculation doesn't show which way it moves a threshold.", "threshold_shift_of_all_cells_V": {"mean": -0.185, "standard_error": 0.071, "cells": 127, "mean_from_the_stack_with_no_layer": 0.226}, "r2SCAN": {"vacuum_step_hafnia_less_silica_eV": -0.957, "slab_gap_eV": 2.698, "highest_filled_state_shares": {"O": 0.94, "Si": 0.0, "Hf": 0.05, "In": 0.0, "Nb": 0.01}, "lowest_empty_state_shares": {"O": 0.45, "Si": 0.03, "Hf": 0.01, "In": 0.28, "Nb": 0.23}, "threshold_shift_V": -0.787, "largest_force_left_eV_per_angstrom": 0.041, "dopants": {"In": {"effective_coordination_number": 4.76, "oxygen_bond_angstrom": 2.132, "share_of_its_oxygens_on_Si": 0.21, "share_of_its_oxygens_on_Hf": 0.46}, "Nb": {"effective_coordination_number": 4.66, "oxygen_bond_angstrom": 1.909, "share_of_its_oxygens_on_Si": 0.11, "share_of_its_oxygens_on_Hf": 0.48}}, "Si_O_Si_bridges": 44, "oxygens_on_one_Si": 8, "O_O_bonds": 0}, "structure_from_the_learned_potentials": {"cell_angstrom": [10.5, 10.5, 31.0], "elements": "O O O O Si O O Si Si Si O O Si O O O O Si Si O O O O O Si Si O Si O O O O O Si Si Si O Si Si Si Si O O O O O O Si O O O O O O O O O O Si Si Si O O Si O O Si O O O Si O O O O O Hf O O Hf O O O O Hf O O O O O O O Hf O Hf O Hf O O Hf O O Hf Hf Hf Hf O Hf Hf O O Hf O O Hf O O O O O O Hf Hf O Hf O O O O O Hf Hf Hf O O Hf O Hf O O Hf O O O In O Nb O O In O O O O O O Nb O O Nb O O In O O In In O O O O Nb O Nb In O Nb O O O", "tags": "101101000001100010010001011001010111111110001101100101011110111010010001211112222122122111112211122211121112211212122121211121121212222212211222111111111111111111111111111111111111", "positions_angstrom": [[1.432, 6.265, 10.86], [8.428, 9.501, 7.522], [1.179, 2.455, 9.752], [1.266, 5.992, 13.552], [6.46, 1.243, 6.046], [7.941, 6.356, 11.427], [7.334, 5.438, 5.763], [0.918, 10.482, 6.56], [5.293, 10.36, 8.291], [8.407, 6.592, 6.221], [3.147, 2.494, 6.129], [9.59, 4.626, 12.522], [7.206, 7.791, 11.262], [2.041, 4.934, 6.099], [6.105, 4.55, 8.013], [6.341, 0.931, 7.638], [5.208, 10.447, 9.882], [0.314, 2.493, 8.373], [7.405, 8.448, 8.218], [1.934, 9.273, 10.11], [0.814, 1.424, 7.283], [8.409, 8.034, 5.391], [5.873, 8.886, 7.829], [4.654, 5.233, 10.208], [0.693, 5.272, 6.967], [4.491, 0.679, 11.124], [5.64, 1.578, 11.95], [3.574, 0.929, 6.174], [9.287, 2.164, 8.766], [5.508, 2.806, 9.749], [3.861, 0.274, 7.65], [3.817, 9.964, 11.974], [2.281, 0.068, 5.662], [0.509, 9.255, 9.311], [1.92, 6.739, 12.323], [2.282, 2.563, 13.984], [5.515, 5.048, 12.764], [0.377, 6.341, 9.638], [9.182, 1.264, 10.148], [8.706, 4.953, 11.214], [2.238, 9.627, 11.67], [7.872, 6.982, 7.713], [10.147, 10.115, 5.612], [5.003, 0.852, 5.376], [4.297, 9.478, 17.187], [10.267, 7.843, 9.607], [0.218, 3.897, 7.632], [6.639, 2.401, 10.833], [1.398, 0.489, 11.915], [9.927, 5.966, 6.196], [1.153, 6.205, 8.195], [5.624, 7.397, 11.359], [7.592, 0.254, 5.386], [1.794, 8.348, 12.541], [3.555, 4.084, 8.14], [7.587, 1.173, 10.394], [3.493, 6.298, 12.411], [7.573, 3.723, 11.108], [1.779, 1.918, 11.175], [6.264, 4.364, 6.381], [4.874, 6.0, 11.594], [9.975, 10.384, 9.838], [9.695, 5.232, 9.927], [4.898, 4.13, 9.053], [9.808, 1.922, 11.493], [6.743, 2.852, 5.931], [3.355, 4.049, 6.514], [3.315, 1.664, 10.669], [0.94, 9.397, 7.764], [4.732, 4.597, 5.826], [8.635, 9.6, 5.913], [7.499, 8.474, 9.834], [4.546, 9.584, 23.809], [8.624, 9.433, 20.334], [5.976, 1.327, 21.385], [2.882, 7.959, 22.016], [10.045, 5.72, 14.427], [7.315, 0.838, 25.568], [2.017, 9.582, 23.602], [0.775, 2.584, 25.191], [7.315, 7.84, 25.58], [2.27, 7.676, 17.828], [7.314, 4.333, 25.574], [4.872, 4.338, 25.617], [4.356, 2.64, 21.265], [4.871, 7.832, 25.62], [4.55, 2.586, 23.804], [0.519, 2.28, 18.024], [8.365, 0.878, 22.052], [8.444, 4.494, 22.006], [2.914, 3.98, 14.592], [5.98, 4.019, 21.432], [6.02, 2.585, 25.197], [9.793, 9.584, 23.811], [9.177, 3.145, 18.513], [9.604, 2.71, 20.504], [6.752, 5.997, 21.554], [4.873, 0.837, 25.62], [7.266, 6.093, 23.619], [6.018, 9.584, 25.2], [0.703, 0.622, 21.822], [4.362, 6.739, 15.147], [7.6, 2.652, 21.338], [0.77, 6.085, 25.193], [0.653, 2.574, 21.776], [2.178, 9.864, 21.415], [3.445, 0.828, 21.971], [3.432, 7.835, 24.088], [6.014, 6.086, 25.2], [9.656, 7.496, 18.307], [6.197, 9.633, 14.736], [8.679, 7.836, 24.102], [10.04, 4.91, 18.959], [7.264, 9.586, 23.615], [4.95, 8.093, 19.635], [4.549, 6.087, 23.8], [10.127, 4.338, 25.622], [4.238, 6.359, 20.373], [2.068, 7.838, 25.566], [1.21, 9.904, 16.634], [9.795, 6.088, 23.807], [2.503, 6.055, 21.422], [6.998, 9.982, 21.385], [8.674, 7.215, 21.901], [3.435, 4.336, 24.085], [1.048, 9.778, 19.481], [4.4, 2.585, 19.279], [2.022, 2.587, 23.602], [3.398, 4.289, 22.025], [2.068, 4.332, 25.56], [1.008, 6.087, 18.026], [3.437, 0.835, 24.086], [8.683, 4.337, 24.1], [10.128, 0.836, 25.62], [9.797, 2.588, 23.808], [0.773, 9.582, 25.192], [0.708, 4.679, 21.739], [8.685, 0.836, 24.097], [2.068, 0.833, 25.556], [6.093, 9.954, 19.513], [9.736, 5.807, 20.88], [2.019, 6.091, 23.607], [10.126, 7.833, 25.624], [7.27, 2.591, 23.613], [10.373, 0.867, 16.174], [2.145, 2.578, 20.417], [9.784, 9.291, 18.955], [7.592, 8.793, 12.474], [9.143, 10.297, 14.705], [7.825, 6.498, 17.815], [6.116, 8.029, 21.312], [7.351, 2.148, 14.151], [3.425, 9.43, 19.759], [7.758, 5.862, 19.878], [5.731, 4.297, 15.395], [1.036, 6.682, 20.168], [4.445, 5.1, 14.387], [0.759, 2.17, 14.598], [1.889, 2.963, 12.422], [8.083, 8.863, 14.363], [9.301, 7.461, 14.039], [9.146, 10.384, 17.699], [5.482, 1.064, 14.486], [8.799, 4.11, 14.821], [8.82, 2.22, 16.669], [9.359, 2.617, 13.346], [5.79, 1.227, 18.477], [7.806, 4.452, 17.33], [3.484, 1.492, 14.159], [2.306, 4.497, 18.018], [5.904, 7.299, 18.059], [2.335, 2.674, 18.532], [7.434, 2.368, 19.283], [2.544, 9.544, 17.868], [5.483, 8.174, 16.16], [0.154, 5.825, 16.281], [7.392, 3.213, 15.866], [6.063, 1.807, 16.475], [7.54, 7.709, 15.919], [2.94, 1.154, 17.694]]}, "structure_after_r2SCAN": {"cell_angstrom": [10.5, 10.5, 31.0], "elements": "O O O O Si O O Si Si Si O O Si O O O O Si Si O O O O O Si Si O Si O O O O O Si Si Si O Si Si Si Si O O O O O O Si O O O O O O O O O O Si Si Si O O Si O O Si O O O Si O O O O O Hf O O Hf O O O O Hf O O O O O O O Hf O Hf O Hf O O Hf O O Hf Hf Hf Hf O Hf Hf O O Hf O O Hf O O O O O O Hf Hf O Hf O O O O O Hf Hf Hf O O Hf O Hf O O Hf O O O In O Nb O O In O O O O O O Nb O O Nb O O In O O In In O O O O Nb O Nb In O Nb O O O", "tags": "101101000001100010010001011001010111111110001101100101011110111010010001211112222122122111112211122211121112211212122121211121121212222212211222111111111111111111111111111111111111", "positions_angstrom": [[1.376, 6.301, 10.839], [8.428, 9.501, 7.522], [1.179, 2.484, 9.74], [1.21, 6.058, 13.519], [6.46, 1.243, 6.046], [7.885, 6.406, 11.418], [7.334, 5.438, 5.763], [0.918, 10.482, 6.56], [5.293, 10.36, 8.291], [8.407, 6.592, 6.221], [3.147, 2.494, 6.129], [9.584, 4.698, 12.431], [7.145, 7.836, 11.233], [2.041, 4.934, 6.099], [6.105, 4.55, 8.013], [6.341, 0.931, 7.638], [5.204, 10.451, 9.88], [0.314, 2.493, 8.373], [7.405, 8.448, 8.218], [1.924, 9.319, 10.108], [0.814, 1.424, 7.283], [8.409, 8.034, 5.391], [5.873, 8.886, 7.829], [4.64, 5.229, 10.199], [0.693, 5.272, 6.967], [4.479, 0.695, 11.105], [5.616, 1.607, 11.928], [3.574, 0.929, 6.174], [9.287, 2.164, 8.766], [5.496, 2.798, 9.731], [3.861, 0.274, 7.65], [3.801, 9.999, 11.972], [2.281, 0.068, 5.662], [0.501, 9.286, 9.31], [1.872, 6.788, 12.29], [2.215, 2.698, 13.925], [5.48, 5.137, 12.76], [0.337, 6.374, 9.609], [9.174, 1.287, 10.158], [8.66, 5.012, 11.156], [2.221, 9.678, 11.668], [7.872, 6.982, 7.713], [10.147, 10.115, 5.612], [5.003, 0.852, 5.376], [4.19, 9.687, 17.037], [10.248, 7.879, 9.578], [0.218, 3.897, 7.632], [6.631, 2.424, 10.821], [1.394, 0.546, 11.916], [9.927, 5.966, 6.196], [1.153, 6.205, 8.195], [5.563, 7.439, 11.278], [7.592, 0.254, 5.386], [1.774, 8.394, 12.522], [3.555, 4.084, 8.14], [7.577, 1.194, 10.398], [3.44, 6.329, 12.353], [7.539, 3.769, 11.065], [1.781, 1.961, 11.16], [6.264, 4.364, 6.381], [4.84, 6.037, 11.563], [9.974, 10.41, 9.846], [9.626, 5.295, 9.856], [4.898, 4.13, 9.053], [9.784, 1.96, 11.491], [6.743, 2.852, 5.931], [3.355, 4.049, 6.514], [3.309, 1.681, 10.644], [0.94, 9.397, 7.764], [4.732, 4.597, 5.826], [8.635, 9.6, 5.913], [7.502, 8.504, 9.819], [4.393, 9.824, 23.61], [8.508, 9.659, 20.16], [5.831, 1.549, 21.171], [2.758, 8.199, 21.812], [9.935, 5.899, 14.316], [7.162, 1.078, 25.37], [1.864, 9.823, 23.404], [0.622, 2.825, 24.992], [7.162, 8.081, 25.381], [2.206, 7.875, 17.687], [7.162, 4.574, 25.376], [4.718, 4.579, 25.418], [4.218, 2.871, 21.061], [4.718, 8.073, 25.421], [4.397, 2.827, 23.605], [0.388, 2.463, 17.879], [8.216, 1.103, 21.854], [8.288, 4.743, 21.815], [2.845, 4.101, 14.546], [5.83, 4.238, 21.219], [5.867, 2.825, 24.998], [9.64, 9.824, 23.613], [9.069, 3.366, 18.369], [9.462, 2.958, 20.36], [6.598, 6.221, 21.36], [4.72, 1.077, 25.421], [7.113, 6.334, 23.42], [5.865, 9.824, 25.002], [0.566, 0.872, 21.621], [4.229, 6.942, 15.032], [7.461, 2.878, 21.161], [0.617, 6.325, 24.994], [0.554, 2.824, 21.583], [2.029, 10.107, 21.225], [3.294, 1.072, 21.773], [3.279, 8.075, 23.889], [5.861, 6.326, 25.002], [9.532, 7.693, 18.162], [6.135, 9.817, 14.617], [8.526, 8.077, 23.903], [9.946, 5.121, 18.804], [7.112, 9.826, 23.416], [4.788, 8.316, 19.447], [4.396, 6.327, 23.602], [9.974, 4.579, 25.423], [4.09, 6.573, 20.18], [1.915, 8.078, 25.368], [1.038, 10.038, 16.493], [9.642, 6.329, 23.608], [2.359, 6.292, 21.247], [6.867, 10.194, 21.196], [8.528, 7.469, 21.713], [3.282, 4.576, 23.886], [0.917, 9.999, 19.286], [4.25, 2.76, 19.066], [1.868, 2.828, 23.404], [3.243, 4.513, 21.826], [1.915, 4.572, 25.361], [0.902, 6.3, 17.882], [3.284, 1.075, 23.887], [8.53, 4.577, 23.901], [9.975, 1.077, 25.421], [9.644, 2.829, 23.609], [0.62, 9.823, 24.994], [0.567, 4.929, 21.557], [8.532, 1.076, 23.898], [1.915, 1.073, 25.358], [5.972, 10.147, 19.333], [9.59, 6.055, 20.703], [1.866, 6.332, 23.408], [9.973, 8.073, 25.425], [7.117, 2.831, 23.415], [10.259, 1.061, 16.081], [2.009, 2.827, 20.195], [9.652, 9.493, 18.775], [7.48, 8.88, 12.412], [9.049, 10.55, 14.527], [7.707, 6.698, 17.654], [5.966, 8.239, 21.11], [7.241, 2.373, 14.026], [3.296, 9.7, 19.573], [7.634, 6.078, 19.698], [5.619, 4.532, 15.379], [0.901, 6.932, 19.99], [4.332, 5.279, 14.337], [0.685, 2.348, 14.525], [1.87, 3.061, 12.345], [8.031, 9.058, 14.266], [9.279, 7.678, 13.931], [8.954, 10.534, 17.507], [5.41, 1.233, 14.362], [8.678, 4.318, 14.703], [8.7, 2.416, 16.539], [9.288, 2.73, 13.306], [5.687, 1.417, 18.311], [7.714, 4.653, 17.198], [3.396, 1.606, 14.077], [2.187, 4.712, 17.802], [5.786, 7.516, 17.901], [2.234, 2.887, 18.309], [7.312, 2.571, 19.104], [2.419, 9.752, 17.696], [5.385, 8.381, 16.01], [0.011, 6.042, 16.16], [7.277, 3.42, 15.741], [5.951, 1.999, 16.319], [7.459, 7.892, 15.779], [2.768, 1.374, 17.42]]}, "run_times": ["melt and quench of 2 cells with the learned potential PET-MAD, 64 runs (180 atoms): 2,372 to 5,645 s each on 4 vCPUs (AMD EPYC, Intel Xeon).", "r²SCAN relaxation, 128 runs (180 atoms): 135 to 1,018 s each on 16 vCPUs (AMD EPYC, Intel Xeon).", "HSE06 single point, 4 runs (180 atoms): 771 to 895 s each on 16 vCPUs (AMD EPYC)."]}